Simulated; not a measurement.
{"material": "amorphous AlN", "defect": "Zn in place of Al", "method": "These results are calculated by density functional theory, in the hybrid HSE06 unless a key names another functional. The film is modelled by 6 periodic cells, with no surface, which were chosen from 12 for a low energy and a wide gap. First the learned potential PET-MAD-S 1.6 quenched them from the melt at about 100 K/ps, with springs to keep hot anions from pairing. r²SCAN then aged each by keeping whichever of over 100 local disturbances lowered it, and r²SCAN+rVV10 relaxed it to zero stress. Plain r²SCAN then relaxed its atoms once more. Each site is a random Al atom of a cell. The film only relaxes about the defect, and isn't melted or annealed with it, so an impurity that was there during growth may be bonded otherwise. Our plane-wave PAW DFT code relaxed each charge at fixed volume and spin, first in r²SCAN (500 eV) from distorted starts and from the neighbouring charges' structures, and then in HSE06 (450 eV) from the best of those, at the k-point (¼, ¼, ¼), with Γ too for the band edges. Spin–orbit coupling and zero-point motion are left out. Charged cells have Kumagai and Oba's correction, and vertical levels that of Gake et al., both in our own code, with the film's dielectric constants from perturbation theory in r²SCAN, at Γ in one to three of its cells.", "known_error": "In our tests, mostly on vacancies, H and main-group guests in oxides and nitrides, a site's thermodynamic level in HSE06 moved by 0.05 eV in VASP at the same structures (root mean square), by 0.2 in a cell four times as large, and by 0.2 with 60% more starts, which moved a mean of six sites by 0.1. Most hardly moved, and a few by 1 eV or more. Those starts moved HSE06's vertical levels by 0.4 eV, and formation energies in both HSE06 and r²SCAN by 0.2, apart from two sites in Si₃N₄. Where we compared them, HSE06's gaps of such cells lay from about 1.5 eV under measured ones (SiO₂ and AlN) to about 1 over (Nb₂O₅), so whether a level near an edge is in a real film's gap isn't settled.", "check_against_measurements": "We found no measured level of an identified defect in an amorphous nitride. In HSE06, eleven vertical levels in amorphous oxides were 0.9 eV from measured absorption, photoemission and detrapping energies (root mean square), which misses our bar of 0.6, though an absorption also has the attraction that these leave out. The error in a change was 1.2 eV, against 2.1 for predicting none. HSE06's thermodynamic levels in two silicate glasses failed against redox potentials in melts: under 80% of pairs were in order, and changes were worse than predicting none. A melt compensates each charge and these cells don't, and the errors follow the defect's charge, by about 1 eV for each unit.", "definitions": "A level is the Fermi level at which two relaxed charges are equal in energy, whatever barrier lies between them. A vertical level keeps the atoms of its first charge, and has no attraction between electron and hole. Each method's edges are its own highest filled and lowest empty levels of the same cell with nothing added. They can be tail states, and they and the film's own traps can lie on the miscoordinated atoms that a fast quench leaves. U is the level at which a charge gains an electron less that at which it loses one. It is given only at sites where every carrier is on or beside the defect, and the spin on the Zn changes in both steps with no bond between anions made or broken, so its mean needn't be the difference of the mean levels. A carrier counts as spread if under about half of it lies in a sphere of 15 atoms' volume. So small a cell can't hold a shallow, hydrogen-like state. A state with no unpaired electron is spin-restricted. Each method has its own state of each charge, which is the lowest that it found, except that one with a spread carrier has to be 0.7 eV lower to count, and one with a carrier trapped elsewhere 0.5 eV. Charges that weren't tried can be lower, as the film itself can trap further carriers. A bond is any contact within 0.45 Å of the covalent radii's sum that no third atom bridges at over 80°. Formation energies have the Fermi level at the method's own valence edge, and exchange atoms with hcp Zn and fcc Al. They leave out what the glass itself gained, where undoing the defect shows a gain. If the Zn held all the change, its formal valence would be the charge plus 3. An atom's spin or share is that in its Voronoi cell.", "charges_tried": ["0", "−1"], "site": "4 of 6", "place_angstrom": [0.08, 3.07, 1.51], "bonds_of_the_Al_that_was_there_in_r2scan": "N at 1.87, N at 1.87, N at 1.89, N at 1.95 Å", "the_host_cells_atoms_by_number_of_bonds_in_r2scan": {"Al": {"3": 1, "4": 46, "5": 7}, "N": {"3": 2, "4": 48, "5": 4}}, "structure_before_relaxing_made_from_the_r2scan_host": {"lattice_angstrom": [[10.64, 0.032, 0.076], [0.032, 10.43, -0.013], [0.077, -0.012, 10.576]], "positions_angstrom": {"Al1": [3.07, 3.38, 2.06], "Al2": [7.61, 7.32, 9.14], "Al3": [1.9, 0.42, 2.37], "Al4": [6.91, 9.7, 7.5], "Al5": [1.07, 4.01, 9.24], "Al6": [3.05, 5.89, 10.3], "Al7": [10.5, 1.34, 9.67], "Al8": [6.31, 9.8, 10.33], "Al9": [8.02, 2.43, 0.24], "Al10": [1.27, 5.25, 1.97], "Al11": [1.9, 6.52, 4.48], "Al12": [4.07, 3.33, 9.37], "Al13": [9.0, 4.56, 8.73], "Al14": [5.57, 10.04, 2.49], "Al15": [0.2, 6.33, 6.88], "Al16": [3.34, 9.03, 0.44], "Al17": [6.84, 1.03, 5.59], "Al18": [6.19, 1.98, 8.67], "Al19": [9.83, 1.32, 5.18], "Al20": [0.32, 9.42, 4.92], "Al21": [7.14, 7.57, 1.67], "Al22": [8.48, 9.58, 3.5], "Al23": [8.55, 4.41, 5.58], "Al24": [6.03, 8.56, 4.52], "Al25": [3.07, 5.5, 7.19], "Al26": [9.64, 6.77, 3.81], "Al27": [3.93, 2.73, 6.53], "Al28": [3.9, 0.07, 8.43], "Al29": [5.58, 2.26, 0.91], "Al30": [10.1, 0.77, 2.19], "Al31": [7.27, 4.97, 2.44], "Al32": [9.98, 9.31, 7.76], "Al33": [0.58, 8.18, 1.86], "Al34": [7.62, 2.28, 3.06], "Al35": [5.61, 3.94, 4.78], "Al36": [4.65, 7.67, 8.6], "Al37": [6.13, 4.9, 7.8], "Al38": [1.31, 8.48, 9.44], "Al39": [6.55, 5.11, 10.47], "Al40": [1.56, 1.09, 7.09], "Al41": [4.76, 6.52, 5.56], "Al42": [9.36, 9.02, 0.22], "Al43": [3.12, 8.49, 3.56], "Al44": [0.72, 3.85, 6.39], "Al45": [4.42, 5.67, 2.53], "Al46": [8.21, 7.48, 5.93], "Al47": [4.45, 10.44, 5.56], "Al48": [2.36, 1.4, 10.29], "Al49": [4.65, 2.03, 3.53], "Al50": [9.65, 6.08, 0.57], "Al51": [1.67, 2.32, 4.13], "Al52": [2.36, 8.47, 6.65], "Al53": [8.63, 2.49, 7.47], "N54": [3.01, 5.25, 1.38], "N55": [9.71, 9.47, 2.03], "N56": [10.6, 0.18, 6.51], "N57": [4.95, 9.48, 0.95], "N58": [7.79, 4.22, 7.28], "N59": [4.72, 4.62, 6.38], "N60": [1.64, 5.47, 5.97], "N61": [10.68, 4.83, 8.02], "N62": [0.83, 1.36, 0.94], "N63": [3.75, 7.24, 6.98], "N64": [3.74, 6.7, 3.94], "N65": [1.8, 8.37, 4.89], "N66": [5.96, 6.11, 1.59], "N67": [8.29, 8.37, 7.62], "N68": [3.0, 1.65, 3.05], "N69": [4.53, 3.91, 3.27], "N70": [0.29, 4.58, 0.42], "N71": [9.78, 2.97, 5.95], "N72": [6.18, 9.81, 5.86], "N73": [5.14, 1.95, 5.31], "N74": [9.07, 2.22, 1.83], "N75": [2.22, 9.07, 2.0], "N76": [7.67, 8.48, 10.61], "N77": [9.43, 6.05, 5.59], "N78": [1.22, 3.64, 2.88], "N79": [6.49, 6.97, 5.33], "N80": [6.93, 3.66, 1.12], "N81": [2.08, 2.57, 5.98], "N82": [2.85, 4.7, 8.9], "N83": [5.98, 6.44, 8.87], "N84": [4.34, 1.9, 8.16], "N85": [7.38, 3.95, 4.11], "N86": [0.79, 7.99, 7.64], "N87": [1.35, 2.11, 8.81], "N88": [9.18, 2.68, 9.31], "N89": [6.01, 1.41, 2.54], "N90": [8.37, 5.76, 9.91], "N91": [7.35, 1.2, 7.38], "N92": [10.2, 10.01, 9.45], "N93": [0.72, 6.65, 3.0], "N94": [8.64, 6.3, 2.25], "N95": [5.84, 3.79, 9.25], "N96": [2.64, 10.11, 9.72], "N97": [5.47, 9.42, 8.65], "N98": [0.48, 0.73, 3.77], "N99": [3.13, 7.59, 9.82], "N100": [10.71, 7.64, 0.24], "N101": [6.7, 1.21, 10.29], "N102": [3.04, 10.24, 6.79], "N103": [3.68, 2.52, 0.43], "N104": [9.35, 8.5, 4.69], "N105": [8.22, 0.94, 4.32], "N106": [6.93, 8.87, 2.96], "N107": [4.47, 9.58, 3.95], "Zn108": [0.08, 3.07, 1.51]}}, "gap_in_hse06_ev": 3.6, "gap_in_r2scan_ev": 2.86, "levels": [{"charges": "0/−1", "above_valence_edge_in_hse06_ev": 0.56, "below_conduction_edge_in_hse06_ev": 3.04, "above_valence_edge_in_r2scan_ev": 0.07, "notes_on_hse06": ["Here a carrier lies mainly on the film's atoms beyond the defect's first neighbours at charge 0, in a trap that the film has anyway or that the defect made."]}], "states_in_hse06": [{"charge": "0", "unpaired_electrons": 1, "carriers": "some trapped elsewhere in the film", "lowest_of_the_charges_tried_at_fermi_levels": "below 0.56 eV", "formation_energy_in_r2scan_ev": 3.64, "bonds_of_the_added_Zn": "N at 2.01, N at 2.04, N at 2.04, N at 2.16 Å", "atoms_with_most_spin": [{"atom": "N57", "spin": 0.79, "from_the_added_atom_angstrom": 6.4, "bonds": "Al at 1.82, Al at 1.83, Al at 1.85 Å"}], "other_minima": [{"uncorrected_energy_over_this_in_hse06_ev": 0.16, "unpaired_electrons": 1}], "unpaired_electrons_tried_in_either_method": [1], "starts": {"HSE06": 3, "r²SCAN": 8}, "largest_force_ev_per_angstrom": 0.018, "relaxed_positions_of_atoms_that_moved_over_0.15_angstrom": {"Al6": [2.79, 5.85, 10.32], "N70": [0.44, 4.76, 0.34], "N74": [8.97, 2.11, 1.79], "N78": [1.32, 3.71, 2.98]}}, {"charge": "−1", "unpaired_electrons": 0, "lowest_of_the_charges_tried_at_fermi_levels": "above 0.56 eV", "formation_energy_in_r2scan_ev": 3.72, "correction_included_in_hse06_ev": 0.15, "bonds_of_the_added_Zn": "N at 2.00, N at 2.03, N at 2.04, N at 2.16 Å", "unpaired_electrons_tried_in_either_method": [0], "starts": {"HSE06": 1, "r²SCAN": 6}, "largest_force_ev_per_angstrom": 0.035, "relaxed_positions_of_atoms_that_moved_over_0.15_angstrom": {"Al6": [2.85, 5.86, 10.31], "N70": [0.42, 4.76, 0.34], "N74": [8.97, 2.1, 1.78], "N78": [1.32, 3.71, 2.98]}}]}